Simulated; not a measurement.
{"formula": "RbAuSe2", "space_group": "Cmcm", "property": "spin–orbit splittings at the band edges", "method": {"name": "r²SCAN with spin–orbit coupling", "program": "dft", "known_error": "In our tests on 11 semiconductors with no atom heavier than tellurium, r²SCAN's split-off energies were typically 5% under the measured ones (in Carrier and Wei, arXiv:cond-mat/0403409), while its gaps are usually too narrow, and its spin splittings have had only one test against measurement (Sakano et al., arXiv:1205.3005)."}, "notes": ["The bands, and so the gap, were made self-consistent with spin–orbit coupling, with no atom moved.", "The crystal has an inversion, which with time reversal keeps every level twofold, so no band's spins are split.", "Coordinates of k are in the reciprocal axes of the conventional cell."], "caution": "The crystal's structure or ground state is in some doubt; see the notes after the results.", "structure": {"cell": {"a": 5.923, "b": 13.693, "c": 7.332}, "sites": [["Rb", "4c", 0, 0.1624, 0.25], ["Au", "4c", 0, 0.4987, 0.25], ["Se", "8f", 0, 0.3785, 0.5014]], "relaxed_in": "r²SCAN+rVV10", "starting_structure": "a calculated one from the Alexandria database"}, "values": {"r²SCAN_gap_without_the_coupling_eV": 0.95, "r²SCAN_gap_with_the_coupling_eV": 0.95, "valence_top_at": "zone-boundary point k = (0, 1, 0)", "conduction_bottom_at": "zone-boundary point k = (0, 1, 0.5)", "valence_spin_splitting_meV": 0, "valence_spin_splitting_coefficient_α_eV_Å": 0, "conduction_spin_splitting_meV": 0, "conduction_spin_splitting_coefficient_α_eV_Å": 0}, "ground_state": {"method": "r²SCAN+rVV10", "program": "dft", "energy_above_hull_meV_per_atom": 77, "magnetic_order": "none"}, "notes_on_the_results": {"notes": ["Without the coupling, neither edge is a threefold level that lies clear of the other bands, so no split-off energy is given.", "The remaining notes are on the crystal's structure and ground state.", "The crystal lies 77 meV per atom above another structure of this formula, one built by analogy with a form of KAuSe₂, in space group P4/mbm.", "At its size, the gap in r²SCAN+rVV10 is typically 20 to 40% too narrow, by our tests, and can be under half the real one."]}, "run_times": {"this_property": ["r²SCAN single point, 2 runs (8 atoms): 9 s (36 k-points) and 18 s (160 k-points) on 4 vCPUs (Intel Xeon).", "r²SCAN single point with band energies (8 atoms, 96 k-points, bands at 83 k-points): 18 s on 16 vCPUs (Intel Xeon).", "r²SCAN single point with band energies, 2 runs (8 atoms, 96 k-points): 12 s (bands at 7 k-points) and 16 s (bands at 16 k-points) on 4 vCPUs (Intel Xeon).", "r²SCAN+SOC single point with band energies (8 atoms, 48 k-points, with a search for the band edges over many further k-points): 16 s on 16 vCPUs (Intel Xeon).", "Together these used 13 vCPU-minutes."]}}